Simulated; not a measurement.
{"formula": "Er3Si3O10F", "space_group": "P2_1/c", "property": "refractive index and optical absorption", "method": {"name": "r²SCAN by independent particles, moved to HSE06's gap, without excitons, local fields, phonons or spin–orbit coupling", "program": "our DFT code", "known_error": "We have no test with 4f electrons held in the core, and in our tests on 54 other crystals with direct gaps over 1.2 eV, it missed the refractive index measured below the gap by 3% on average."}, "notes": ["The 4f electrons of Er are held in the core, so every transition from or to them is missing, and the real crystal can absorb light below these onsets.", "The onsets share the error of HSE06's gap. In our tests on 19 crystals other than halides to which it gave over 6 eV, HSE06 missed the measured gap, mostly an edge of absorption, by 0.65 eV on average, and was usually too narrow.", "The remaining notes are on the crystal's structure and ground state.", "Er is calculated as trivalent, with its 4f electrons held in the core, so their moment and levels are left out. Its PAW file is pslibrary's, regenerated with an added f projector that was set by agreement with VASP.", "The gap in r²SCAN is usually too narrow, but the 4f levels that are left out, above all Pr's and Tb's, can really lie inside a wide gap, and make the real one narrower still."], "structure": {"cell": {"a": 7.269, "b": 11.048, "c": 11.818, "beta": 120.27}, "sites": [["Er", "4e", 0.0966, 0.2275, 0.1891], ["Er", "4e", 0.2444, 0.0317, 0.9816], ["Er", "4e", 0.3056, 0.0985, 0.504], ["Si", "4e", 0.2135, 0.5358, 0.208], ["Si", "4e", 0.2152, 0.5873, 0.741], ["Si", "4e", 0.3773, 0.7438, 0.1092], ["O", "4e", 0.0043, 0.6041, 0.1914], ["O", "4e", 0.0151, 0.1444, 0.8034], ["O", "4e", 0.1499, 0.0244, 0.1369], ["O", "4e", 0.154, 0.0918, 0.6287], ["O", "4e", 0.2128, 0.6801, 0.4813], ["O", "4e", 0.3028, 0.6062, 0.1209], ["O", "4e", 0.3508, 0.5507, 0.8932], ["O", "4e", 0.3865, 0.6795, 0.7316], ["O", "4e", 0.395, 0.2259, 0.3809], ["O", "4e", 0.3974, 0.5206, 0.3621], ["F", "4e", 0.2571, 0.2142, 0.0604]], "relaxed_in": "r²SCAN", "starting_structure": "a measured one from the Crystallography Open Database"}, "values": {"refractive_index_at_long_wavelengths": 1.72, "electronic_permittivity": 2.94, "refractive_index_at_589_nm": 1.73, "refractive_index_at_589_nm_by_polarisation": {"along b": 1.71, "at 5° from a": 1.73, "nearly perpendicular to the ab plane": 1.74}, "birefringence_at_long_wavelengths": 0.03, "birefringence_at_589_nm": 0.031, "abbe_number": 71, "onset_of_direct_absorption_at_1_per_μm_eV": 7.69, "onset_above_band_gap_eV": 0.65, "onset_of_direct_absorption_at_10_per_μm_eV": 8.19, "direct_absorption_at_589_nm_per_μm": 0, "efficiency_of_an_ideal_solar_cell_0.5_μm_thick_by_direct_absorption_percent": 0.0}, "ground_state": {"method": "r²SCAN", "program": "our DFT code", "energy_above_hull_meV_per_atom": 0, "magnetic_order_without_4f_moments": "none"}, "notes_on_the_results": {"notes": ["Every transition is moved up by 1.10 eV, which makes the least direct gap 7.05 eV, as in HSE06. That is also its band gap, to within 0.02 eV.", "The transition across r²SCAN's least direct gap, at Γ, is weak: its Kane energy 2|p|²/m is 0.33 eV, as a mean over polarisations. The first transition at that point whose mean Kane energy is 1 eV or more lies 0.83 eV higher.", "Direct absorption that is under 1 per μm, but can still matter in a thick piece, begins at the least direct gap of 7.05 eV.", "Some polarisation reaches 1 per μm at 7.66 eV, and at 7.82 eV all of them do, a spread of 0.16 eV. The first polarisation lies along b and the last at 12° from c, 90° apart.", "Up to 14 eV, the mean ε₂, smoothed by 0.1 eV, has a peak of 4.1 at 11.8 eV."]}, "run_times": {"this_property": ["Our DFT code, HSE06 single point with band energies (68 atoms, 8 k-points, bands at 5 k-points): 7.9 min on 32 vCPUs (AMD EPYC).", "Our DFT code, r²SCAN single point with independent-particle optics (68 atoms, 24 k-points, 480 bands, k·p interpolation between the k-points): 1.9 min on 16 vCPUs (AMD EPYC).", "Our DFT code, r²SCAN single point with independent-particle optics (68 atoms, 24 k-points, 1 k-point for the optics, 189 empty bands): 65 s on 16 vCPUs (AMD EPYC).", "Together these used 5.0 vCPU-hours."]}}